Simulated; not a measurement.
{"formula": "BAs", "space_group": "F-43m", "property": "point defect", "of": {"defect": "interstitial B"}, "method": {"name": "r²SCAN supercell at one k-point, searched from several starting structures in PBEsol, corrected for its size, and set against HSE06's band edges, with the energies of the states that are stable or nearly so from a larger supercell of 128 atoms", "program": "VASP 6.6.1, with our DFT code for the band edges and the permittivity, and pydefect 0.10.1 for the correction", "known_error": "This sort of defect wasn't checked systematically, but donors' levels deeper than 0.1 eV were 0.4 eV from measured ones on average, and anion vacancies' 0.6 eV; formation energies were 0.5 eV off for Schottky and Frenkel pairs, nearly all in halides, and a like calculation of neutral oxygen vacancies was 0.8 eV off; those tests had no larger supercell."}, "notes": ["The remaining notes are on the crystal's structure and ground state.", "The gap in r²SCAN is typically 20 to 30% too narrow, by our tests."], "caution": "Some of these results are doubtful; see the notes after them.", "values": {"host_band_gap_eV": 1.83, "stable_charges": [1, 0, -1], "further_charges_may_be_stable": true, "transition_levels": [{"charges": "+1/0", "above_valence_band_eV": 1.04, "below_conduction_band_eV": 0.79}, {"charges": "0/-1", "above_valence_band_eV": 1.23, "below_conduction_band_eV": 0.6}], "formation_energy_with_fermi_level_at_valence_band_top_eV": {"+1": 4.6, "0": 5.64, "-1": 6.87}, "formation_energy_with_fermi_level_in_mid_gap_eV": 5.52, "growth_for_these_energies": {"favours_the_defect": "most", "chemical_potentials_from_elements_at_0_K_eV": {"B": -0.24}, "in_equilibrium_with": ["the phases into which the crystal would decompose, in its place", "solid B₆As from the Materials Project"]}, "unpaired_electrons": {"+1": 0, "0": 1, "-1": 0}}, "structure": {"cell": {"a": 4.784}, "sites": [["B", "4a", 0, 0, 0], ["As", "4c", 0.25, 0.25, 0.25]], "relaxed_in": "r²SCAN", "starting_structure": "a measured one from the Crystallography Open Database"}, "ground_state": {"method": "r²SCAN", "program": "our DFT code", "energy_above_hull_meV_per_atom": 19, "magnetic_order": "none"}, "notes_on_the_results": {"notes": ["Charges from +3 to −3 were calculated, in a supercell of 54 atoms whose images lie 10.1 Å apart. There, at one mean-value k-point, away from Γ, VASP relaxed about 45 defect structures with PBEsol, and then, with r²SCAN, the best at each charge that the defect held. A relaxation stops, often at its first step in the second functional, once it is predicted to gain under 4 meV more in the first or 8 meV in the second, and that gain is counted. One that runs out of steps may have up to 50 meV left. The size correction (after Kumagai and Oba) uses a static permittivity of 9.4.", "Aligned by the mean electrostatic potential, HSE06's valence-band top lies 0.30 eV below r²SCAN's, and its conduction-band bottom 0.16 eV above r²SCAN's, whose gap is 1.38 eV with the supercell's settings. Unless it is said below, a deep level stays put while those edges move, so its depth changes by that edge's shift.", "With r²SCAN, VASP also relaxed the states that are stable or nearly so in a larger supercell, of 128 atoms whose images lie 13.5 Å apart, and corrected them likewise. That changed their energies by −0.20 eV at +1, −0.22 eV at 0 and −0.22 eV at −1. The results include those changes, while the structures, the relaxation that follows a capture and any other state's energy are the first cell's. Counting from the valence-band top, the first cell alone gave (+1/0) at 1.06 eV; (0/−1) at 1.22 eV. A still larger cell might move the formation energy by up to as much again, either way.", "At a charge of +1, it has 1 B at 1.50 Å, and one B atom has moved 0.7 Å away from it. At a charge of 0, with one unpaired electron and 47% of the atoms' spin on one As, it has 2 B at 1.61 to 1.64 Å and 1 As at 1.87 Å, and one As atom has moved 0.8 Å away from it. At a charge of −1, it has 2 B at 1.61 to 1.64 Å and 1 As at 1.90 Å, and one As atom has moved 0.9 Å away from it.", "These energies put the crystal 19 meV per atom above its competing phases of other formulas, which is within the functional's error, so it is taken as level with them, which narrows the chemical potentials' range or fixes them. From its element at 0 K, whatever else that would form, it costs 0.24 eV less.", "No figures are given for its capture of a hole at a charge of 0, since its two charges' structures may be different orientations of the defect.", "With the Fermi level at the valence-band top, the formation energy is 7.15 eV at a charge of +3, 5.90 eV at +2, 9.79 eV at −2 and 12.83 eV at −3. By these runs those charges are never stable, and in a larger cell the defect may not keep them.", "The charge 0 is stable by only 0.09 eV, which is within this method's error, so it may not be stable at all. Each charge's spin was chosen in PBEsol, at a k-point that splits degenerate levels, so a higher one may be the true one. Only the nearest neighbours are listed, so longer bonds may be left out.", "The search started with this B in the crystal's open spaces, in a bond, and sharing a site with an atom of each element, though the outermost charges may have begun only in the open spaces. Where that left a charge with several likely forms, r²SCAN relaxed each, and chose among them. A lower form that none of the starts leads to isn't ruled out.", "Any figure here that rests on the energy at a charge of −3 may be only rough. The size correction takes the defect for one point charge, which fits at least one of its states there poorly."]}, "run_times": {"this_property": ["Our DFT code, r²SCAN single point (2 atoms, 7×7×7 k-mesh): 3 s on 4 vCPUs (AMD EPYC).", "Our DFT code, HSE06 single point with band energies (2 atoms, 8×8×8 k-mesh, bands at 2 k-points): 8 s on 16 vCPUs (AMD EPYC).", "Our DFT code, r²SCAN single point with band energies (2 atoms, 9×9×9 k-mesh, bands at 4 k-points): 4 s on 4 vCPUs (AMD EPYC).", "Our DFT code, r²SCAN DFPT Γ-point phonons, permittivity and Born charges with their ground state (2 atoms, 7×7×7 k-mesh, 7×7×7 k-mesh for the density and further k-points of its own for the field's response): 9 s on 4 vCPUs (AMD EPYC).", "pydefect, finite-size charge corrections, 65 runs: 2 to 6 s each on 4 vCPUs, summing to 2.9 min.", "Its runs, timed or not, include those on the perfect crystal, and any on an element, but not those behind its hull of competing phases."]}}